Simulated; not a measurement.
{"material": "amorphous SiO₂/largely crystalline HfO₂ with an oxide layer of 75% Gd and 25% Be", "family": "dipole layers between amorphous silica and largely crystalline hafnia", "design": {"dopant": "Be", "codopant": "Gd", "share": 75}, "added_cations_1e14_per_cm2": {"Be": 1.81, "Gd": 5.44}, "method": "Learned potentials made this structure. NEP89 quenched the two films, and PET-MAD relaxed them, and then, with every mass set to 25 u, melted the middle of the stack at 5000 K, held it at 3200 K for 4.5 ps, cooled it to 1400 K in 9 ps and then to 100 K, and relaxed it. r²SCAN in VASP at 420 eV (PAW, Γ point, dipole correction) then relaxed it for up to 12 steps, towards 0.12 eV/Å. Atoms tagged 0 stayed where the potentials put them, and those tagged 2 moved as one body. A threshold shift is the vacuum step of a blank, which is the same stack with a layer of HfO₂, less this stack's. The learned potential is poor for open 4f shells, so it melted Y in place of Gd, and only the DFT relaxation tells the two apart. There Gd is trivalent, with its 4f electrons held in the core, so their levels are left out of the gap. Our DFT code has no PAW file of Eu, Gd or Yb with 4f in the core, so VASP calculated these cells. The undoped ones are our DFT code's.", "check_against_measurements": "This method missed its check: for six elements, differences between mean shifts were 0.32 V off, where 0.25 was allowed and predicting no change gives 0.44. That supports a large change's direction, and not its size. The other quantities are unchecked. No measured shift was compared for Be. Measured with Gd alone, in other stacks: about −0.35 V from a cap of unknown dose, though +0.11 V without the gate's silicon overlayer (Caraveo-Frescas et al., Applied Physics Letters, 2012).", "limits": "There is no silicon channel, gate metal or fixed charge, and the layer was put at the interface by hand. The potentials have no explicit long-range electrostatics. PET-MAD's energies favour large dipoles more than r²SCAN's do, so it probably exaggerates differences between layers. The slab's free faces can set its gap. The melt's height is fixed by an assumed volume for each oxide, which the added thickness mostly repeats.", "note": "This is one small glass. Its step scatters from glass to glass by 0.6 to 1.2 V, depending on the layer, so only the mean of many is a prediction. A state's shares are of its weight inside VASP's PAW spheres, and another division would give other shares.", "zero_of_the_shifts": "The blank only adds HfO₂ to HfO₂, which should shift nothing, yet its vacuum step lies 0.26 ± 0.05 V from that of the stack with no layer, for an unknown cause. So the zero of these shifts is unsure by about that much, and those from the blank were mostly more negative than the measured ones.", "threshold_shift_of_all_cells_V": {"mean": -0.339, "standard_error": 0.062, "cells": 125, "mean_from_the_stack_with_no_layer": -0.072}, "r2SCAN": {"vacuum_step_hafnia_less_silica_eV": 0.476, "slab_gap_eV": 3.491, "highest_filled_state_shares": {"O": 0.94, "Si": 0.0, "Hf": 0.06, "Gd": 0.0, "Be": 0.0}, "lowest_empty_state_shares": {"O": 0.45, "Si": 0.53, "Hf": 0.0, "Gd": 0.01, "Be": 0.0}, "threshold_shift_V": -1.742, "largest_force_left_eV_per_angstrom": 0.101, "dopants": {"Be": {"effective_coordination_number": 3.45, "oxygen_bond_angstrom": 1.57, "share_of_its_oxygens_on_Si": 0.17, "share_of_its_oxygens_on_Hf": 0.83}, "Gd": {"effective_coordination_number": 5.2, "oxygen_bond_angstrom": 2.289, "share_of_its_oxygens_on_Si": 0.46, "share_of_its_oxygens_on_Hf": 0.68}}, "Si_O_Si_bridges": 41, "oxygens_on_one_Si": 14, "O_O_bonds": 0}, "structure_from_the_learned_potentials": {"cell_angstrom": [10.5, 10.5, 29.0], "elements": "O O Si O O O O O O Si Si O Si Si Si O O O Si O O O Si O O O Si Si O O Si O O O Si O Si O O Si O O O O O Si O Si O Si Si O O Si Si Si O O O O O Si O O O O Si Si O O O O Hf O O Hf Hf O O Hf O O O Hf O O O O O O O O O Hf O O O Hf Hf O O Hf O Hf O O Hf O Hf O Hf O O O Hf O Hf Hf O O O O O Hf Hf O Hf Hf Hf Hf O O O O O O Hf O O O O Hf O O O Gd O O O Be Gd Gd Gd O O Be O O Gd O O Gd O", "tags": "0111101110000010111110111110000101101110001000100110001101101110110101012112212111112221121122221122211112222121211112222211211211111122112222221111111111111111111", "positions_angstrom": [[4.499, 5.243, 8.095], [2.019, 2.11, 9.605], [7.545, 3.627, 12.791], [3.341, 3.477, 13.746], [4.029, 6.654, 12.848], [5.368, 9.921, 7.924], [0.578, 8.766, 15.766], [10.058, 7.813, 9.208], [10.275, 5.492, 10.519], [0.792, 3.009, 8.745], [7.914, 2.068, 6.471], [8.447, 5.785, 8.604], [2.76, 0.124, 5.73], [0.438, 2.083, 5.96], [9.292, 6.489, 9.757], [2.792, 8.955, 5.317], [0.352, 6.278, 13.087], [8.254, 6.981, 10.956], [0.922, 7.592, 12.438], [9.061, 3.689, 12.21], [8.645, 9.769, 10.368], [0.823, 3.657, 5.576], [6.863, 6.311, 11.598], [6.14, 0.978, 9.926], [4.641, 1.183, 11.997], [7.015, 0.136, 12.41], [2.067, 0.487, 10.017], [3.788, 9.513, 8.118], [1.086, 4.467, 8.026], [6.609, 2.054, 5.466], [2.963, 7.455, 6.148], [6.163, 5.658, 10.303], [4.731, 3.863, 5.84], [6.678, 2.735, 11.739], [4.625, 5.649, 9.693], [4.02, 1.155, 5.312], [3.608, 7.563, 11.603], [2.02, 7.497, 11.25], [6.546, 7.695, 12.441], [8.201, 5.135, 7.147], [9.337, 1.757, 5.718], [6.716, 5.608, 6.578], [1.134, 3.754, 12.021], [8.079, 3.522, 7.175], [2.84, 0.066, 7.35], [6.01, 0.874, 8.34], [3.763, 4.568, 10.455], [5.057, 2.26, 5.998], [9.622, 5.495, 6.377], [10.276, 4.024, 11.218], [6.21, 1.213, 11.515], [3.342, 8.028, 7.625], [1.396, 0.926, 5.27], [5.08, 5.308, 6.565], [3.535, 0.051, 12.569], [1.88, 8.04, 15.104], [7.493, 1.018, 7.661], [0.694, 10.235, 9.635], [3.782, 0.41, 17.594], [1.676, 6.366, 6.165], [4.246, 7.196, 10.135], [9.799, 9.611, 15.223], [10.151, 3.078, 9.866], [4.261, 6.503, 5.767], [3.32, 10.02, 9.615], [1.712, 8.496, 13.554], [0.707, 5.04, 6.514], [10.104, 9.166, 10.117], [0.707, 1.94, 7.542], [3.344, 0.352, 14.094], [5.08, 1.998, 7.611], [2.028, 10.086, 20.067], [8.927, 4.751, 22.191], [6.916, 4.548, 16.732], [5.715, 2.412, 16.156], [3.676, 2.164, 23.296], [7.176, 2.165, 23.298], [7.404, 3.038, 14.251], [5.425, 6.113, 23.671], [3.285, 6.53, 17.106], [9.829, 0.709, 15.042], [8.717, 9.455, 16.431], [10.317, 8.606, 11.687], [5.135, 9.479, 17.503], [0.172, 8.887, 21.915], [8.928, 3.308, 23.72], [3.675, 8.886, 21.912], [5.329, 10.146, 19.986], [8.392, 2.582, 16.552], [3.68, 6.165, 21.713], [6.681, 7.99, 18.362], [10.244, 8.218, 18.976], [7.17, 8.885, 21.913], [8.92, 9.999, 22.198], [7.174, 6.166, 21.713], [8.921, 0.865, 23.67], [1.658, 5.017, 20.141], [0.135, 10.112, 19.4], [5.423, 10.003, 22.201], [7.18, 3.636, 21.904], [1.925, 3.306, 23.714], [1.946, 3.993, 18.473], [9.234, 6.08, 17.805], [7.054, 0.923, 19.598], [4.068, 7.909, 18.317], [0.176, 6.167, 21.711], [5.428, 4.753, 22.189], [5.424, 0.868, 23.677], [0.172, 7.41, 23.301], [8.752, 10.285, 20.063], [3.674, 7.411, 23.301], [9.029, 9.029, 13.913], [8.92, 8.554, 23.725], [5.267, 2.241, 19.259], [8.414, 4.2, 18.381], [0.305, 0.635, 17.777], [0.126, 6.288, 19.464], [0.174, 2.163, 23.295], [1.924, 6.111, 23.667], [3.678, 3.635, 21.902], [1.924, 0.864, 23.668], [0.172, 0.916, 21.711], [2.254, 0.608, 11.65], [8.261, 7.706, 17.282], [7.17, 7.41, 23.302], [8.096, 2.492, 19.248], [10.329, 2.081, 16.546], [1.924, 9.998, 22.196], [8.137, 8.996, 12.17], [5.264, 3.717, 17.922], [4.078, 5.304, 18.623], [9.161, 5.013, 20.071], [2.351, 2.379, 19.453], [7.272, 7.02, 15.706], [3.682, 0.916, 21.714], [1.924, 8.554, 23.724], [3.598, 0.908, 19.565], [1.507, 6.053, 17.922], [7.171, 0.916, 21.714], [0.176, 3.636, 21.901], [5.421, 8.557, 23.73], [1.928, 4.75, 22.189], [8.924, 6.113, 23.669], [5.426, 3.31, 23.716], [3.314, 8.372, 15.806], [1.543, 4.64, 14.116], [0.018, 3.602, 17.961], [4.902, 6.076, 15.91], [1.255, 2.907, 15.47], [6.403, 5.846, 16.107], [3.175, 3.029, 11.675], [7.265, 0.697, 15.705], [5.213, 7.715, 14.426], [1.946, 6.424, 15.356], [6.516, 4.887, 19.158], [7.099, 3.288, 15.777], [4.062, 9.089, 12.13], [3.384, 3.632, 17.029], [5.451, 6.745, 19.65], [5.776, 9.543, 15.598], [6.751, 0.221, 17.747], [3.528, 2.075, 15.444], [7.028, 5.177, 12.726]]}, "structure_after_r2SCAN": {"cell_angstrom": [10.5, 10.5, 29.0], "elements": "O O Si O O O O O O Si Si O Si Si Si O O O Si O O O Si O O O Si Si O O Si O O O Si O Si O O Si O O O O O Si O Si O Si Si O O Si Si Si O O O O O Si O O O O Si Si O O O O Hf O O Hf Hf O O Hf O O O Hf O O O O O O O O O Hf O O O Hf Hf O O Hf O Hf O O Hf O Hf O Hf O O O Hf O Hf Hf O O O O O Hf Hf O Hf Hf Hf Hf O O O O O O Hf O O O O Hf O O O Gd O O O Be Gd Gd Gd O O Be O O Gd O O Gd O", "tags": "0111101110000010111110111110000101101110001000100110001101101110110101012112212111112221121122221122211112222121211112222211211211111122112222221111111111111111111", "positions_angstrom": [[4.499, 5.243, 8.095], [1.998, 2.117, 9.588], [7.348, 3.699, 12.786], [3.095, 3.618, 13.855], [3.849, 6.655, 12.83], [5.368, 9.921, 7.924], [0.31, 9.16, 15.712], [9.984, 7.841, 9.218], [10.143, 5.495, 10.56], [0.792, 3.009, 8.745], [7.914, 2.068, 6.471], [8.447, 5.785, 8.604], [2.76, 0.124, 5.73], [0.438, 2.083, 5.96], [9.217, 6.526, 9.782], [2.792, 8.955, 5.317], [0.169, 6.412, 13.067], [8.147, 7.053, 10.931], [0.763, 7.719, 12.436], [8.858, 3.662, 12.16], [8.52, 9.828, 10.287], [0.823, 3.657, 5.576], [6.751, 6.404, 11.587], [6.088, 1.028, 9.914], [4.48, 1.184, 11.92], [6.895, 0.226, 12.375], [1.997, 0.49, 9.978], [3.788, 9.513, 8.118], [1.086, 4.467, 8.026], [6.609, 2.054, 5.466], [2.963, 7.455, 6.148], [6.053, 5.727, 10.299], [4.731, 3.863, 5.84], [6.435, 2.829, 11.743], [4.52, 5.673, 9.696], [4.02, 1.155, 5.312], [3.456, 7.588, 11.598], [1.868, 7.599, 11.249], [6.4, 7.8, 12.378], [8.201, 5.135, 7.147], [9.337, 1.757, 5.718], [6.716, 5.608, 6.578], [0.96, 3.787, 12.092], [8.079, 3.522, 7.175], [2.84, 0.066, 7.35], [6.01, 0.874, 8.34], [3.63, 4.6, 10.436], [5.057, 2.26, 5.998], [9.622, 5.495, 6.377], [10.132, 4.014, 11.232], [6.057, 1.283, 11.5], [3.342, 8.028, 7.625], [1.396, 0.926, 5.27], [5.08, 5.308, 6.565], [3.366, 0.087, 12.548], [1.577, 8.326, 15.128], [7.493, 1.018, 7.661], [0.616, 10.259, 9.555], [3.257, 0.614, 17.549], [1.676, 6.366, 6.165], [4.1, 7.22, 10.129], [9.431, 9.842, 15.201], [10.129, 3.088, 9.853], [4.261, 6.503, 5.767], [3.273, 10.028, 9.6], [1.523, 8.659, 13.541], [0.707, 5.04, 6.514], [9.991, 9.234, 10.073], [0.707, 1.94, 7.542], [3.138, 0.514, 14.037], [5.08, 1.998, 7.611], [1.354, 10.336, 20.031], [8.224, 4.998, 22.152], [6.455, 4.733, 16.69], [5.265, 2.617, 16.16], [2.972, 2.412, 23.258], [6.472, 2.412, 23.26], [7.088, 3.155, 14.254], [4.721, 6.361, 23.633], [2.809, 6.775, 17.192], [9.309, 0.943, 15.061], [8.312, 9.576, 16.349], [10.175, 8.726, 11.659], [4.629, 9.676, 17.48], [-0.532, 9.135, 21.876], [8.225, 3.556, 23.682], [2.972, 9.134, 21.873], [4.684, 10.39, 19.952], [7.938, 2.805, 16.59], [2.976, 6.412, 21.674], [6.174, 8.24, 18.33], [9.51, 8.433, 18.922], [6.466, 9.133, 21.875], [8.216, 10.247, 22.159], [6.47, 6.414, 21.674], [8.217, 1.112, 23.632], [0.985, 5.207, 20.122], [-0.556, 10.318, 19.432], [4.72, 10.25, 22.162], [6.476, 3.884, 21.866], [1.221, 3.554, 23.676], [1.45, 4.284, 18.448], [8.712, 6.26, 17.763], [6.4, 1.195, 19.582], [3.563, 8.168, 18.375], [-0.528, 6.415, 21.673], [4.724, 5.0, 22.151], [4.72, 1.116, 23.639], [-0.531, 7.657, 23.262], [8.07, 10.522, 20.054], [2.97, 7.658, 23.262], [8.833, 9.17, 13.847], [8.216, 8.802, 23.687], [4.646, 2.475, 19.201], [7.902, 4.388, 18.316], [-0.366, 0.84, 17.825], [-0.492, 6.49, 19.451], [-0.53, 2.411, 23.256], [1.22, 6.358, 23.629], [2.974, 3.882, 21.864], [1.22, 1.112, 23.629], [-0.532, 1.164, 21.673], [2.094, 0.582, 11.608], [7.814, 7.946, 17.347], [6.466, 7.658, 23.263], [7.462, 2.746, 19.243], [9.854, 2.302, 16.574], [1.22, 10.246, 22.157], [7.996, 9.086, 12.102], [4.744, 3.982, 17.9], [3.51, 5.517, 18.707], [8.536, 5.239, 20.031], [1.788, 2.597, 19.298], [6.838, 7.219, 15.733], [2.978, 1.164, 21.675], [1.22, 8.801, 23.685], [2.963, 1.093, 19.524], [0.993, 6.358, 17.958], [6.467, 1.164, 21.676], [-0.528, 3.884, 21.862], [4.717, 8.805, 23.691], [1.224, 4.998, 22.151], [8.22, 6.36, 23.631], [4.723, 3.558, 23.677], [2.989, 8.63, 15.871], [1.311, 4.794, 14.229], [-0.469, 3.868, 17.905], [4.469, 6.33, 16.053], [0.847, 2.986, 15.487], [5.966, 6.067, 16.187], [3.051, 3.115, 11.799], [6.843, 0.888, 15.694], [4.94, 7.866, 14.45], [1.573, 6.713, 15.408], [5.987, 5.143, 19.05], [6.652, 3.474, 15.771], [3.912, 9.106, 12.178], [2.883, 4.0, 16.946], [4.994, 7.011, 19.702], [5.366, 9.734, 15.599], [6.236, 0.421, 17.748], [3.088, 2.143, 15.57], [6.928, 5.272, 12.708]]}, "run_times": ["melt and quench of 2 cells with the learned potential PET-MAD, 64 runs (163 atoms): 2,070 to 7,181 s each on 4 vCPUs (AMD EPYC, Intel Xeon).", "r²SCAN relaxation in VASP, 127 runs (163 atoms): 736 to 7,932 s each on 16 vCPUs (AMD EPYC, Intel Xeon).", "HSE06 single point in VASP, 4 runs (163 atoms): 1,262 to 3,246 s each on 16 vCPUs (AMD EPYC)."]}